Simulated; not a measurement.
{"formula": "SmAlO3", "space_group": "Pnma", "property": "relaxed structure and ground state", "method": {"name": "r²SCAN", "program": "VASP 6.6.1", "in_general": "The crystal is relaxed with density functional theory in VASP, a plane-wave PAW code, using r²SCAN, a meta-GGA functional, with spin. DFT starts from a learned potential's guess (PET-MAD or PET-OMat) where that lies near the starting structure, and from the starting structure too where the guess goes far. A few collinear magnetic orders are tried wherever a moment survives, and the relaxation keeps the starting symmetry unless such an order lowers it. All this is at 0 K, for perfectly ordered crystals, without zero-point energy, spin–orbit coupling, a Hubbard U or long-range dispersion forces. VASP gives the energies, forces and stresses, and our own optimiser moves the atoms and the cell, with the stress corrected for the finite cutoff.", "caveats": ["Holding 4f in the core leaves false steps in formation energy. Beyond La's own error against measurement, our sesquioxides in plain r²SCAN are bound too weakly by 0.4 eV for each Pr, 0.2 for Nd and 0.1 for Sm, Gd or Lu, and too strongly by 0.1 for Tb to Er and 0.25 for Tm.", "The steps are smaller in halides and alloys. The energy above competing phases mostly cancels these steps. A frozen 4f shell overstates the lanthanides' contraction. In our r²SCAN tests against measured cells, insulators' volumes were typically 2% too large with Pr or Nd and 1 to 2% too small with Dy to Tm, against 0.5% too large with Y, La or Lu.", "Our PAW files hold the 4f electrons of Sm in the core, as those of a trivalent ion, so its 4f moments and levels are left out unless a method treats that shell by name."]}, "notes": ["Sm is calculated as trivalent, with its 4f electrons held in the core, so their moment and levels are left out.", "Holding 4f in the core leaves false steps in formation energy. Beyond La's own error against measurement, our sesquioxides in plain r²SCAN are bound too weakly by 0.4 eV for each Pr, 0.2 for Nd and 0.1 for Sm, Gd or Lu, and too strongly by 0.1 for Tb to Er and 0.25 for Tm. The steps are smaller in halides and alloys. The energy above competing phases mostly cancels these steps. A frozen 4f shell overstates the lanthanides' contraction. In our r²SCAN tests against measured cells, insulators' volumes were typically 2% too large with Pr or Nd and 1 to 2% too small with Dy to Tm, against 0.5% too large with Y, La or Lu."], "structure": {"cell": {"a": 5.289, "b": 7.47, "c": 5.286}, "sites": [["Sm", "4c", 0.0278, 0.25, 0.4931], ["Al", "4a", 0, 0, 0], ["O", "4c", 0.4901, 0.25, 0.5671], ["O", "8d", 0.2237, 0.5358, 0.7244]], "relaxed_in": "r²SCAN", "starting_structure": "a measured one from the Crystallography Open Database", "before_relaxation": {"space_group": "Pnma", "cell": {"a": 5.29, "b": 7.474, "c": 5.291}, "sites": [["Sm", "4c", 0.024, 0.25, 0.495], ["Al", "4a", 0, 0, 0], ["O", "4c", 0.4903, 0.25, 0.5644], ["O", "8d", 0.223, 0.5335, 0.7234]]}}, "values": {"volume_Å3_per_atom": 10.44, "density_g_per_cm3": 7.17, "band_gap_eV": 5.11, "least_direct_gap_eV": 5.13, "magnetic_order_without_4f_moments": "none"}, "measured": ["Measured at an unlisted temperature: a = 5.290 Å, b = 7.474 Å and c = 5.291 Å (Marezio et al., Journal of Solid State Chemistry 4, 11, 1972; COD 1524853). The relaxed volume is 0.2% smaller. In the measured cell, the relaxed fractional coordinates put every atom within 0.03 Å of its measured place."], "notes_on_the_results": {"notes": ["Relaxed SmAlO₃: space group Pnma, 20 atoms in the primitive cell, 10.44 Å³ per atom, 7.17 g/cm³", "Neighbours: Sm has 9 O at 2.33 to 2.87 Å [1 more O at 2.97 Å]. Al has 6 O at 1.90 Å [AlO₆ octahedron]. O1 has 2 Al at 1.90 Å (158° apart) and 3 Sm (1 at 2.33, 1 at 2.48 and 1 at 2.87 Å). O2 has 2 Al at 1.90 Å (160° apart) and 3 Sm (1 at 2.38, 1 at 2.51 and 1 at 2.67 Å). The shortest Sm–Al distance is 3.12 Å, Sm–Sm 3.69 Å and Al–Al 3.74 Å.", "Formation energy: −3.618 eV per atom, from rhombohedral Sm (space group R-3m), fcc Al (space group Fm-3m) and O₂ molecules.", "Magnetism: no moments survive from a start with parallel spins. Sm's 4f moment is left out, since its 4f electrons are held in the core.", "Band gap (r²SCAN): 5.11 eV, indirect, from the zone-boundary point k = (0.5, 0, 0.5) to Γ. The least direct gap is 5.13 eV, at Γ. Here k is in the reciprocal axes of the conventional cell."]}, "run_times": {"this_calculation": ["The learned potential PET-OMat, first guess at the structure, which DFT may not use (20 atoms): 14 s on 4 vCPUs (AMD EPYC).", "VASP, r²SCAN single point, 2 runs (20 atoms): 3.9 min (24 k-points, spin-polarised, light settings) and 5.5 min (96 k-points) on 4 vCPUs (AMD EPYC).", "The learned potential PET-OMat, finite-difference Hessian to precondition DFT's relaxation (20 atoms): 11 s on 4 vCPUs (Intel Xeon).", "VASP, r²SCAN relaxation (20 atoms, 24 k-points, 3 steps): 2.6 min on 16 vCPUs (Intel Xeon).", "VASP, r²SCAN single point with band energies (20 atoms, 54 k-points, bands at 103 k-points): 3.4 min on 16 vCPUs (AMD EPYC).", "Together these used 2.2 vCPU-hours."]}}